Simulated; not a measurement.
{"formula": "Mg2FeO3", "space_group": "P-1", "property": "refractive index and optical absorption", "method": {"name": "r²SCAN+U by independent particles, moved to HSE06's gap, without excitons, local fields, phonons or spin–orbit coupling", "program": "dft", "known_error": "We have no test on magnets, and in our tests on 54 other crystals with direct gaps over 1.2 eV, it missed the refractive index measured below the gap by 3% on average."}, "notes": ["In a magnet one shift for all transitions is crude, and those within an ion's own shell, which colour many such crystals, are missing.", "The onsets share the error of HSE06's gap. In our tests on 44 magnetic insulators of 3d metals, HSE06 missed the measured gap, mostly an edge of absorption, by 0.7 eV on average, and was usually too wide.", "The remaining notes are on the crystal's structure and ground state.", "The crystal's structure is within 0.1 Å of space group C2/m.", "In our tests on oxides, the gap in r²SCAN with a U missed measured ones by 0.5 eV on average, and was about as often too wide as too narrow.", "r²SCAN+U can choose the wrong magnetic order, or give one to a crystal that really has none.", "With a U, an order of the d orbitals can distort a crystal far more than it really does."], "caution": "Some of these results are doubtful; see the notes after them.", "structure": {"cell": {"a": 2.999, "b": 4.249, "c": 5.18, "alpha": 113.65, "beta": 105.72, "gamma": 90.46}, "sites": [["Mg", "2i", 0.3363, 0.3319, 0.667], ["Fe", "1a", 0, 0, 0], ["O", "1c", 0, 0.5, 0], ["O", "2i", 0.3177, 0.8247, 0.6531]], "relaxed_in": "r²SCAN+U (U = 2.5 eV on Fe)", "starting_structure": "a calculated one from the Open Quantum Materials Database"}, "values": {"refractive_index_at_long_wavelengths": 1.86, "electronic_permittivity": 3.46, "refractive_index_at_589_nm": 1.89, "refractive_index_at_589_nm_by_polarisation": {"nearly perpendicular to the ab plane": 1.87, "at 42° from a": 1.89, "at 43° from b": 1.92}, "birefringence_at_long_wavelengths": 0.041, "birefringence_at_589_nm": 0.049, "abbe_number": 34, "onset_of_direct_absorption_at_1_per_μm_eV": 3.81, "onset_above_band_gap_eV": 0.62, "onset_of_direct_absorption_at_10_per_μm_eV": 3.87, "direct_absorption_at_589_nm_per_μm": 0, "efficiency_of_an_ideal_solar_cell_0.5_μm_thick_by_direct_absorption_percent": 0.4}, "measured": ["Measured on Mg2FeO3 (phase not stated): refractive index 1.95 (at 589 nm)."], "ground_state": {"method": "r²SCAN+U", "program": "dft", "energy_above_hull_meV_per_atom": 16, "magnetic_order": "antiferromagnetic"}, "notes_on_the_results": {"notes": ["Every transition is moved up by 0.57 eV, which makes the least direct gap 3.45 eV, as in HSE06. The band gap in HSE06 is 3.18 eV, and without phonons nothing is absorbed between the two.", "The transition across r²SCAN+U's least direct gap is forbidden or nearly so: its Kane energy 2|p|²/m is under 0.01 eV. No transition at that point up to 3.0 eV higher has a mean Kane energy of 1 eV.", "Direct absorption that is under 1 per μm, but can still matter in a thick piece, begins at the least direct gap of 3.45 eV.", "Some polarisation reaches 1 per μm at 3.76 eV, but from 4.31 to 4.59 eV none does, and only at 4.83 eV do they all. The first polarisation lies nearly perpendicular to the ab plane and the last at 44° from a, 80° apart. In between, the strongest absorption falls back to 0.14 per μm, at 4.38 eV.", "Up to 10 eV, the mean ε₂, smoothed by 0.1 eV, has 5 peaks, of which the lowest in energy and the most prominent are 0.80 at 3.9 eV, 2.2 at 6.1 eV, 2.9 at 7.1 eV and 3.1 at 8.4 eV.", "Sunlight (AM1.5G) offers 1.1 mA/cm² above the band gap of 3.18 eV, of which a film 500 nm thick on a mirror, with no reflection at its front, absorbs 0.1 by direct transitions. With only the radiative loss of a perfect absorber with that gap, a film's efficiency would be 0.4%.", "A weaker band lies below the main absorption, and the onset at 1 per μm may be either's.", "The remaining notes are on the crystal's structure and ground state.", "The crystal's relaxation began in space group Immm with 6 atoms in the primitive cell, and didn't keep that symmetry.", "The lowest calculated mixture of competing phases rests on the fitted energy of Fe, with which that metal's compounds are usually off by 0.1 eV for each of its atoms, and seldom by over 0.3. Alloys and other metal-rich compounds of Fe are left out in r²SCAN+U, and one of them might lower the mixture."]}, "run_times": {"this_property": ["HSE06 single point with band energies, 2 runs (12 atoms, 64 k-points, bands at 1 k-point, spin-polarised): 18 to 25 s each on 16 vCPUs (AMD EPYC).", "PBEsol+U single point, 2 runs (12 atoms, 30 k-points, spin-polarised): 6 to 8 s each on 4 vCPUs (AMD EPYC).", "PBEsol+U search for the lowest filling of the orbitals (12 atoms, 30 k-points, spin-polarised, light settings): 7 s on 4 vCPUs (AMD EPYC).", "r²SCAN+U single point with independent-particle optics (12 atoms, 378 k-points, 94 bands, k·p interpolation between the k-points, spin-polarised): 65 s on 16 vCPUs (AMD EPYC).", "r²SCAN+U single point with independent-particle optics (12 atoms, 378 k-points, 1 k-point for the optics, 28 empty bands, spin-polarised): 35 s on 16 vCPUs (AMD EPYC).", "Together these used 40 vCPU-minutes."]}}